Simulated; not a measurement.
{"formula": "YPd4Au3O12", "space_group": "Im-3", "property": "Mössbauer parameters", "of": {"nucleus": "197Au"}, "method": {"name": "r²SCAN", "program": "dft", "known_error": "Those of linear gold(I) were 11 to 38% too small, and those of square-planar gold(III) up to 1.9 mm/s off, most of all where the measured one is near zero."}, "notes": ["Spin–orbit coupling is left out, which can move the gradients at and beside Au. In our tests it moved some heavy elements' by next to nothing, and Bi's in Bi₂Se₃ by over half."], "structure": {"cell": {"a": 7.707}, "sites": [["Y", "2a", 0, 0, 0], ["Pd", "8c", 0.25, 0.25, 0.25], ["Au", "6b", 0, 0.5, 0.5], ["O", "24g", 0, 0.1646, 0.2948]], "relaxed_in": "r²SCAN", "starting_structure": "a calculated one from the Open Quantum Materials Database"}, "values": {"sites": {"Au": {"isomer_shift_mm_per_s": null, "quadrupole_splitting_mm_per_s": -1.67, "Vzz_1e21_V_per_m2": -15.2, "asymmetry": 0.48, "Vzz_axis": "along ⟨100⟩"}}}, "ground_state": {"method": "r²SCAN", "program": "dft", "energy_above_hull_meV_per_atom": 50, "magnetic_order": "none"}, "notes_on_the_results": {"notes": ["The parameters are for atoms at rest. Velocities are for the γ ray of 77.3 keV. The splitting has the sign of eQVzz, for the ground level's tabulated quadrupole moment Q of +547 mb (Stone, IAEA, INDC(NDS)-0833, 2021).", "At Au the isomer shift comes out as +0.85 mm/s.", "By Löwdin's projections in the DFT code, Au's d orbitals hold 9.04 electrons, and dxy + dx²−y² − (dxz + dyz)/2 − dz² is +0.39, with z along the axis of Vzz. These counts move charge from anions to cations, so they compare only between sites with like neighbours, and to about 0.03 electron. A positive imbalance makes Vzz more positive, but uneven p orbitals, which aren't counted, often outweigh it.", "The isomer shift is against a source in Pt, from the density at the nucleus by a straight line that is fitted to the measured shifts of 12 sites. It misses those by nearly a fifth of their range, so the shift isn't given as a value."]}, "run_times": {"this_property": ["r²SCAN single point with electric field gradients (20 atoms, 864 k-points): 96 s on 4 vCPUs (Intel Xeon).", "r²SCAN single point with electric field gradients on a coarser k-mesh as a check (20 atoms, 8×8×8 k-mesh): 45 s on 4 vCPUs (Intel Xeon).", "r²SCAN single point (20 atoms, 8×8×8 k-mesh): 14 s on 16 vCPUs (Intel Xeon).", "Together these used 13 vCPU-minutes."]}}